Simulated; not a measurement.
{"series": "Y in the voids of amorphous equal alloys of Ru", "what_changes": "the other metal", "about": "These values are gathered from the members' own records, and the series may have further members that aren't given here. A pair of members is compared in the methods that have both. The methods disagree on it if two put it in opposite orders, each by more than any stated margin, and it's otherwise too close to tell if one is within that margin. Signs are counted likewise. A percentage is null where the mean size is within the margin. Agreement between methods doesn't show that they're right.", "quantities": [{"quantity": "the mean solution energy of an extra atom that was put into a void, against its element, in eV", "methods_and_checks": ["Plane-wave PAW DFT, on paths that a learned potential proposed, in cells of 100 to 120 atoms that learned potentials quenched. The other methods are single points on them, and PBEsol's and RPBE's are scaled to their own volumes. This missed its check. In 16 scored cases in glasses of metals alone, the main method's mean barrier was on average 48% from the measured activation energy of diffusion (Hahn et al., 1987; Dörner and Mehrer, 1991; Sharma et al., 1994; Faupel et al., 2003; Rigoni et al., 2024), and too low in all, where our mark was 20%. So these single hops' barriers and rates shouldn't be taken for those of long-range diffusion. Changes between guests in one glass were off by a mean of 0.18 eV, or 65% of their measured size, and 8 of the 8 over 0.3 eV had the right sign. Ag's mean barrier in CuZr was 32% over a doubtful measurement that we had set aside beforehand. No solution energy was checked. Sites differ, so in nitrides and carbides a case's mean solution energy has a standard error of about 0.24 eV (34% of its typical size), and its mean barrier one of 0.23 eV (18%). In other hosts those are 0.16 eV (26%) and 0.18 eV (16%)."], "members": [{"member": "amorphous Ru₅₀Ti₅₀", "note": "4 of 6 places gave a value. In 3 of 6 places it took a host atom's site. Its record has doubts on 1 of 6 places.", "r²SCAN": 0.34, "PBEsol": 0.2, "RPBE": 0.24}, {"member": "amorphous Ru₅₀Zr₅₀", "note": "In 4 of 6 places it took a host atom's site.", "PBEsol": 0.63, "RPBE": 0.68}, {"member": "amorphous Ru₅₀Ta₅₀", "note": "In 4 of 6 places it took a host atom's site.", "r²SCAN": 0.98, "PBEsol": 0.84, "RPBE": 0.92}]}, {"quantity": "the mean barrier of the lowest single hop that was found from where it came to rest, in eV", "methods_and_checks": ["Plane-wave PAW DFT, on paths that a learned potential proposed, in cells of 100 to 120 atoms that learned potentials quenched. The other methods are single points on them, and PBEsol's and RPBE's are scaled to their own volumes. This missed its check. In 16 scored cases in glasses of metals alone, the main method's mean barrier was on average 48% from the measured activation energy of diffusion (Hahn et al., 1987; Dörner and Mehrer, 1991; Sharma et al., 1994; Faupel et al., 2003; Rigoni et al., 2024), and too low in all, where our mark was 20%. So these single hops' barriers and rates shouldn't be taken for those of long-range diffusion. Changes between guests in one glass were off by a mean of 0.18 eV, or 65% of their measured size, and 8 of the 8 over 0.3 eV had the right sign. Ag's mean barrier in CuZr was 32% over a doubtful measurement that we had set aside beforehand. No solution energy was checked. Sites differ, so in nitrides and carbides a case's mean solution energy has a standard error of about 0.24 eV (34% of its typical size), and its mean barrier one of 0.23 eV (18%). In other hosts those are 0.16 eV (26%) and 0.18 eV (16%)."], "members": [{"member": "amorphous Ru₅₀Ti₅₀", "note": "4 of 6 places gave a value. In 3 of 6 places it took a host atom's site. Its record has doubts on 1 of 6 places.", "r²SCAN": 1.66, "PBEsol": 1.67, "RPBE": 1.62}, {"member": "amorphous Ru₅₀Zr₅₀", "note": "In 4 of 6 places it took a host atom's site.", "r²SCAN": 1.51, "PBEsol": 1.61, "RPBE": 1.48}, {"member": "amorphous Ru₅₀Ta₅₀", "note": "In 4 of 6 places it took a host atom's site.", "r²SCAN": 2.01, "PBEsol": 2.01, "RPBE": 1.82}], "agreement": {"margin": 0.05, "all methods": {"on_each_member's_sign": {"agree": 3, "disagree": 0}, "on_each_pair's_order": {"agree": 3, "disagree": 0}}, "PBEsol against r²SCAN": {"on_each_member's_sign": {"agree": 3, "disagree": 0}, "on_each_pair's_order": {"agree": 3, "disagree": 0}, "mean_difference": 0.0367, "mean_absolute_difference_as_percent_of_the_mean_size": 2.1, "mean_absolute_difference_in_changes_between_members_as_percent_of_their_mean_size": 20.0}, "RPBE against r²SCAN": {"on_each_member's_sign": {"agree": 3, "disagree": 0}, "on_each_pair's_order": {"agree": 3, "disagree": 0}, "mean_difference": -0.0867, "mean_absolute_difference_as_percent_of_the_mean_size": 5.0, "mean_absolute_difference_in_changes_between_members_as_percent_of_their_mean_size": 32.0}}}, {"quantity": "the mean energy at that hop's top, against the guest's element, in eV", "methods_and_checks": ["Plane-wave PAW DFT, on paths that a learned potential proposed, in cells of 100 to 120 atoms that learned potentials quenched. The other methods are single points on them, and PBEsol's and RPBE's are scaled to their own volumes. This missed its check. In 16 scored cases in glasses of metals alone, the main method's mean barrier was on average 48% from the measured activation energy of diffusion (Hahn et al., 1987; Dörner and Mehrer, 1991; Sharma et al., 1994; Faupel et al., 2003; Rigoni et al., 2024), and too low in all, where our mark was 20%. So these single hops' barriers and rates shouldn't be taken for those of long-range diffusion. Changes between guests in one glass were off by a mean of 0.18 eV, or 65% of their measured size, and 8 of the 8 over 0.3 eV had the right sign. Ag's mean barrier in CuZr was 32% over a doubtful measurement that we had set aside beforehand. No solution energy was checked. Sites differ, so in nitrides and carbides a case's mean solution energy has a standard error of about 0.24 eV (34% of its typical size), and its mean barrier one of 0.23 eV (18%). In other hosts those are 0.16 eV (26%) and 0.18 eV (16%)."], "members": [{"member": "amorphous Ru₅₀Ti₅₀", "note": "4 of 6 places gave a value. In 3 of 6 places it took a host atom's site. Its record has doubts on 1 of 6 places.", "r²SCAN": 2.0, "PBEsol": 1.87, "RPBE": 1.86}, {"member": "amorphous Ru₅₀Zr₅₀", "note": "In 4 of 6 places it took a host atom's site.", "r²SCAN": 2.29, "PBEsol": 2.24, "RPBE": 2.16}, {"member": "amorphous Ru₅₀Ta₅₀", "note": "In 4 of 6 places it took a host atom's site.", "r²SCAN": 2.99, "PBEsol": 2.84, "RPBE": 2.73}], "agreement": {"margin": 0.05, "all methods": {"on_each_member's_sign": {"agree": 3, "disagree": 0}, "on_each_pair's_order": {"agree": 3, "disagree": 0}}, "PBEsol against r²SCAN": {"on_each_member's_sign": {"agree": 3, "disagree": 0}, "on_each_pair's_order": {"agree": 3, "disagree": 0}, "mean_difference": -0.11, "mean_absolute_difference_as_percent_of_the_mean_size": 4.5, "mean_absolute_difference_in_changes_between_members_as_percent_of_their_mean_size": 10.1}, "RPBE against r²SCAN": {"on_each_member's_sign": {"agree": 3, "disagree": 0}, "on_each_pair's_order": {"agree": 3, "disagree": 0}, "mean_difference": -0.177, "mean_absolute_difference_as_percent_of_the_mean_size": 7.3, "mean_absolute_difference_in_changes_between_members_as_percent_of_their_mean_size": 13.1}}}]}